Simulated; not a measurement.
{"formula": "Y2Sc2Rh", "space_group": "C2/c", "property": "electric field gradients and quadrupole couplings", "method": {"name": "r²SCAN", "program": "dft", "known_error": "In our tests on 74 crystals, none a known magnet or with a U, 83 quadrupole couplings lay typically 10% from the measured ones, but small ones can be far off, and in four salts with nearly degenerate d orbitals Fe's Mössbauer splittings were mostly 1.6 to 3 times too large."}, "notes": ["The gradients are for atoms at rest. Vzz is the tensor's principal value of largest size. A coupling is the size of eQVzz/h, for the isotope's tabulated quadrupole moment Q (Stone, IAEA, INDC(NDS)-0833, 2021).", "The gradients are those of the magnetic state, whose order, uneven filling of the orbitals or slight distortion can give a site a gradient or an asymmetry that the structure's symmetry forbids. Where it makes a site's atoms differ, the largest is given. An NQR line leaves out the hyperfine field of that order, which would split it."], "caution": "Some of these results are doubtful; see the notes after them.", "structure": {"cell": {"a": 11.917, "b": 6.83, "c": 6.603, "beta": 107.52}, "sites": [["Y", "8f", 0.1463, 0.1004, 0.0874], ["Sc", "8f", 0.1157, 0.3886, 0.4824], ["Rh", "4e", 0, 0.6793, 0.25]], "relaxed_in": "r²SCAN", "starting_structure": "a calculated one from the Alexandria database"}, "values": {"sites": {"Y": {"Vzz_1e21_V_per_m2": -4.54, "asymmetry": 0.48}, "Sc": {"Vzz_1e21_V_per_m2": 2.66, "asymmetry": 0.49, "Vzz_axis": "at 88° to its shortest bond (to Rh)", "isotope": "45Sc", "quadrupole_coupling_size_MHz": 14.2, "highest_NQR_line_MHz": 2.96}, "Rh": {"Vzz_1e21_V_per_m2": 9.21, "asymmetry": 0.47}}}, "ground_state": {"method": "r²SCAN", "program": "dft", "energy_above_hull_meV_per_atom": 79, "magnetic_order": "ferromagnetic"}, "notes_on_the_results": {"notes": ["At Y and Rh, a coarser mesh of k-points may change the gradient by up to a quarter, or by 0.04 × 10²¹ V/m² where it is small.", "The remaining notes are on the crystal's structure and ground state.", "DFT often gives a metal weak moments that the real one lacks, so this one's may not be real."]}, "run_times": {"this_property": ["r²SCAN single point with electric field gradients, 2 runs (10 atoms, spin-polarised): 90 s (800 k-points) and 2.4 min (1,584 k-points) on 16 vCPUs (AMD EPYC)."]}}